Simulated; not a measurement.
{"formula": "BaCu2SiTe4", "space_group": "I222", "property": "Seebeck coefficient against doping and temperature", "of": {"carriers": "holes"}, "method": {"name": "Boltzmann equation at a constant relaxation time, on r²SCAN's bands with spin–orbit coupling and without rVV10", "program": "The DFT code and BoltzTraP2 26.3.1", "known_error": "In our tests on six undoped semimetals at 300 K, it had the wrong sign in four, and missed the measured coefficients by 9 to 177 μV/K. In later tests with the DFT code on ScAs and WSi₂, whose bands overlap by over 1 eV, it had the right signs, and missed their small coefficients by up to 7 μV/K. In our tests on 18 doped crystals with gaps under 1 eV in r²SCAN, it missed 76 measured coefficients by 24 μV/K in the median, and nine in ten by under 100."}, "notes": ["BoltzTraP2 interpolated the bands from 122 k-points that symmetry leaves distinct, and misses further points near the edges by about 1 meV.", "The undoped values hang on the gap, and the coefficient above all on the assumption that electrons and holes have the same relaxation time.", "Each mass is that of one parabolic band with as many holes and the same conductivity or Seebeck coefficient. Those are of the holes alone, and count the undoped crystal's own among them.", "The values without an axis are for grains of all orientations side by side.", "While one sign of carrier conducts, the coefficient depends on how the relaxation time changes with energy, and not on its length. The second set of values has scattering in proportion to the density of states, which in doped crystals missed measurements by more, nearly always falling short, and sometimes had the wrong sign.", "The highest power factor is sought among the dopings of 10¹⁷ to 10²¹ per cm³ that give the coefficient the carriers' own sign, and leave the Fermi level within 0.5 eV of the gap.", "Doping only moves the Fermi level in the static crystal's bands, which is crude at 10²¹ per cm³. Phonon drag and polarons are left out, and whether the crystal can be so doped or so heated isn't calculated.", "The remaining notes are on the crystal's structure and ground state.", "The ground state's two gaps alone don't show whether spin–orbit coupling has inverted the bands.", "r²SCAN+rVV10 puts Cu's and Ag's filled d levels too high, so such a compound's gap is typically 0.6 to 1.1 eV too narrow, and can close."], "caution": "Some of these results are doubtful; see the notes after them.", "values": {"net_doping_per_cm3": [1e+18, 1e+19, 1e+20, 1e+21], "seebeck_coefficient_microvolt_per_K": {"300 K": [71, 200, 71, null], "600 K": [-21, 97, 126, null], "900 K": [-30, 17, 147, 48]}, "seebeck_coefficient_with_scattering_by_density_of_states_microvolt_per_K": {"300 K": [-40, 139, 38, null], "600 K": [-85, -8, 72, null], "900 K": [-83, -61, 64, -20]}, "seebeck_coefficient_by_axis_microvolt_per_K": {"a": {"300 K": [-87, 202, 84, null], "600 K": [-121, 0, 143, null], "900 K": [-108, -67, 153, 65]}, "b": {"300 K": [196, 209, 72, null], "600 K": [87, 175, 126, null], "900 K": [62, 104, 155, 31]}, "c": {"300 K": [39, 190, 64, null], "600 K": [-47, 66, 116, null], "900 K": [-55, -13, 134, 56]}}, "conductivity_over_relaxation_time_1e18_per_ohm_m_s": {"300 K": [0.16, 0.58, 5.2, null], "600 K": [0.95, 1.0, 4.9, null], "900 K": [2.2, 2.2, 4.8, 26]}, "conductivity_over_relaxation_time_by_axis_1e18_per_ohm_m_s": {"a": {"300 K": [0.099, 0.24, 2.6, null], "600 K": [0.73, 0.64, 2.6, null], "900 K": [1.8, 1.7, 2.8, 20]}, "b": {"300 K": [0.18, 0.83, 7.6, null], "600 K": [0.96, 1.3, 7.2, null], "900 K": [2.2, 2.4, 6.8, 33]}, "c": {"300 K": [0.21, 0.68, 5.3, null], "600 K": [1.1, 1.2, 5.0, null], "900 K": [2.6, 2.5, 4.8, 24]}}, "undoped_seebeck_coefficient_microvolt_per_K": {"300 K": -49, "600 K": -35, "900 K": -35}, "undoped_seebeck_coefficient_with_scattering_by_density_of_states_microvolt_per_K": {"300 K": -118, "600 K": -91, "900 K": -85}, "undoped_seebeck_coefficient_by_axis_microvolt_per_K": {"a": {"300 K": -183, "600 K": -132, "900 K": -112}, "b": {"300 K": 96, "600 K": 72, "900 K": 56}, "c": {"300 K": -76, "600 K": -60, "900 K": -59}}, "undoped_conductivity_over_relaxation_time_1e18_per_ohm_m_s": {"300 K": 0.16, "600 K": 0.96, "900 K": 2.2}, "undoped_conductivity_over_relaxation_time_by_axis_1e18_per_ohm_m_s": {"a": {"300 K": 0.12, "600 K": 0.75, "900 K": 1.8}, "b": {"300 K": 0.15, "600 K": 0.95, "900 K": 2.2}, "c": {"300 K": 0.21, "600 K": 1.2, "900 K": 2.6}}, "undoped_carriers_of_each_sign_per_cm3": {"300 K": 1.1e+18, "600 K": 7.1e+18, "900 K": 1.8e+19}, "fermi_level_below_the_valence_band_top_eV": {"300 K": [-0.04, 0.01, 0.14, null], "600 K": [-0.06, -0.03, 0.12, null], "900 K": [-0.07, -0.05, 0.09, 0.47]}, "conductivity_mass_in_electron_masses": {"300 K": [0.49, 0.49, 0.54, null], "600 K": [0.53, 0.53, 0.58, null], "900 K": [0.59, 0.59, 0.63, 1.1]}, "seebeck_mass_in_electron_masses": {"300 K": [0.49, 0.49, 0.53, null], "600 K": [0.51, 0.51, 0.53, null], "900 K": [0.53, 0.53, 0.54, 0.54]}, "highest_power_factor_over_relaxation_time_1e10_W_per_m_K2_s": {"300 K": 3.0, "600 K": 7.8, "900 K": 12}, "doping_at_that_power_factor_per_cm3": {"300 K": 3e+19, "600 K": 1e+20, "900 K": 2e+20}, "seebeck_coefficient_at_that_power_factor_microvolt_per_K": {"300 K": 126, "600 K": 124, "900 K": 121}, "gap_of_these_bands_eV": 0.09}, "structure": {"cell": {"a": 6.984, "b": 8.055, "c": 8.692}, "sites": [["Ba", "2a", 0, 0, 0], ["Cu", "4j", 0, 0.5, 0.1469], ["Si", "2c", 0, 0, 0.5], ["Te", "8k", 0.2126, 0.1805, 0.6657]], "relaxed_in": "r²SCAN+rVV10", "starting_structure": "a calculated one from the Alexandria database"}, "ground_state": {"method": "r²SCAN+rVV10", "program": "dft", "energy_above_hull_meV_per_atom": 84, "magnetic_order": "none"}, "notes_on_the_results": {"notes": ["The undoped crystal's own electrons and holes change the coefficient by 10 μV/K or more up to 10¹⁹ per cm³ at 300 K, up to 10¹⁹ at 600 K and up to 10²⁰ at 900 K, and the second set's often at heavier doping and lower temperature too. Those values, of which some even have their sign reversed, hang on the gap, and on giving electrons and holes the same relaxation time. r²SCAN usually makes a gap too narrow. HSE06 gives these bands a gap of 0.59 eV.", "The bands have a gap of 0.09 eV, against a gap or overlap of under 0.05 eV without spin–orbit coupling. A narrow gap or an overlap can change much with the method, and these results with it.", "Within 0.3 eV of their top, the valence bands have maxima at a point near k = (0, 0, 0.94) (one valley, in one spin–orbit branch). Here k is in the reciprocal axes of the conventional cell. Valleys with a barrier of under 15 meV between them count as one. Where the coupling parts the spins, a valley that is named for a point may lie beside it.", "If the real crystal has a gap, even HSE06 may leave it too narrow or closed, since the structure was relaxed without one, which can move the bonds that set it.", "A null Seebeck coefficient at one doping is where the Fermi level would lie over 0.5 eV beyond the gap, which wasn't calculated."]}, "run_times": {"this_property": ["r²SCAN single point, 3 runs (8 atoms): from 10 s (45 k-points) to 52 s (7×7×7 k-mesh) on 4 vCPUs (Intel Xeon), summing to 96 s.", "r²SCAN single point with band energies, 2 runs (8 atoms, 96 k-points): 23 s (bands at 542 k-points) and 26 s (bands at 109 k-points) on 16 vCPUs.", "r²SCAN single point with band energies (8 atoms, 96 k-points, bands at 18 k-points): 25 s on 4 vCPUs (Intel Xeon).", "r²SCAN+SOC single point with band energies, 4 runs (8 atoms, 96 k-points): from 13 s (bands at 45 k-points) to 56 s (bands at 50 k-points) on 16 vCPUs, summing to 2.1 min.", "BoltzTraP2, band interpolation and Boltzmann transport (8 atoms, 6 bands, 122 irreducible k-points): 8 s on 4 vCPUs (AMD EPYC).", "BoltzTraP2, band interpolation and search for valleys (8 atoms, 6 bands, 122 irreducible k-points): 8 s on 4 vCPUs (AMD EPYC).", "Together these used 56 vCPU-minutes."]}}